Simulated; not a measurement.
{"formula": "RbIrTeO6", "space_group": "P312", "property": "refractive index and optical absorption", "method": {"name": "r²SCAN by independent particles, moved to HSE06's gap, without excitons, local fields, phonons or spin–orbit coupling", "program": "dft", "known_error": "In our test on PbTe, whose gap spin–orbit coupling nearly closes, this method falsely made it a solar cell of 28% efficiency."}, "notes": ["Spin–orbit coupling, which is left out, may change the gap and this spectrum.", "The onsets share the error of HSE06's gap. In our one test on a magnet of a 4d or 5d metal HSE06's gap was about 2 eV wider than the measured one, and in 44 magnetic insulators of 3d metals it missed by 0.7 eV on average.", "The remaining notes are on the crystal's structure and ground state.", "The ground state's two gaps alone don't show whether spin–orbit coupling has inverted the bands.", "With spin–orbit coupling a gap in r²SCAN is usually too narrow, unless the bands are inverted, so it needn't be nearer the real one than the gap without.", "The magnetic orders were compared without spin–orbit coupling, which is strong on Ir, and can change which is lowest.", "r²SCAN can choose the wrong magnetic order, or give one to a crystal that really has none."], "caution": "Some of these results are doubtful; see the notes after them.", "structure": {"cell": {"a": 5.235, "c": 6.347}, "sites": [["Rb", "1a", 0, 0, 0], ["Ir", "1d", "1/3", "2/3", 0.5], ["Te", "1f", "2/3", "1/3", 0.5], ["O", "6l", -0.0015, 0.3856, 0.6727]], "relaxed_in": "r²SCAN", "starting_structure": "a calculated one from the Alexandria database"}, "values": {"refractive_index_at_long_wavelengths": 2.14, "electronic_permittivity": 4.59, "refractive_index_at_589_nm": 1.56, "refractive_index_at_589_nm_by_polarisation": {"across c": 1.51, "along c": 1.99}, "birefringence_at_long_wavelengths": 0.384, "birefringence_at_589_nm": 0.471, "abbe_number": null, "onset_of_direct_absorption_at_1_per_μm_eV": 1.81, "onset_above_band_gap_eV": 0.15, "onset_of_direct_absorption_at_10_per_μm_eV": 1.81, "direct_absorption_at_589_nm_per_μm": 18, "efficiency_of_an_ideal_solar_cell_0.5_μm_thick_by_direct_absorption_percent": 20.4}, "ground_state": {"method": "r²SCAN", "program": "dft", "energy_above_hull_meV_per_atom": 19, "magnetic_order": "antiferromagnetic", "kind_of_order_is_decided_in_this_method": false}, "notes_on_the_results": {"notes": ["Spin–orbit coupling takes much of r²SCAN's gap, so this spectrum, which lacks it, may be far from the real one.", "Every transition is moved up by 1.19 eV, which makes the least direct gap 1.81 eV, as in HSE06. The band gap in HSE06 is 1.66 eV, and without phonons nothing is absorbed between the two.", "The transition across r²SCAN's least direct gap is weak: its Kane energy 2|p|²/m is 0.08 eV, as a mean over polarisations (0.12 across c and 0.00 along c). No transition at that point up to 3.0 eV higher has a mean Kane energy of 1 eV. But absorption is strong just above that gap, so the transition across the least direct gap doesn't describe the edge.", "Some polarisation reaches 1 per μm at 1.81 eV, and at 2.16 eV all of them do, a spread of 0.36 eV. By axis, it is first reached at 1.81 eV across c and 2.16 eV along c.", "Up to 9 eV, the mean ε₂, smoothed by 0.1 eV, has 5 peaks, of which the lowest in energy and the most prominent are 5.3 at 1.9 eV, 2.7 at 3.7 eV, 5.6 at 7.4 eV and 3.8 at 8.1 eV.", "Light of 589 nm lies above the direct gap, so the index there is the real part of a complex one, which we haven't tested and which can change fast with the wavelength. The mean index doesn't rise from 656 nm to 486, where it is 2.62 and 1.68, so it has no Abbe number.", "Sunlight (AM1.5G) offers 23.8 mA/cm² above the band gap of 1.66 eV, of which a film 500 nm thick on a mirror, with no reflection at its front, absorbs 16.4 by direct transitions. With only the radiative loss of a perfect absorber with that gap, a film's efficiency would be 20.4%. That is as uncertain as the absorption near the edge.", "The shift exceeds the gap that it corrects, so the strength of the absorption near the edge is uncertain. Where that absorption is strong, the index is uncertain too, even at long wavelengths. In a magnet one shift for all transitions is crude, and those within an ion's own shell, which colour many such crystals, are missing. If p, d or f levels of Ir and Te form a band edge, spin–orbit coupling mixes them, which can brighten a weak or forbidden transition, though not one that parity forbids, and can shrink the spread between polarisations.", "HSE06 can hold up moments and open a false gap in a compound of a 4d or 5d metal that is really a metal, as many ruthenates and molybdates are.", "The remaining notes are on the crystal's structure and ground state.", "The magnetic order is undecided, since the lowest states are too close to rank with confidence.", "Without a U, the gap in r²SCAN of a compound with moments on an open d shell can be several times too narrow.", "By the formula's charges, its Ir has four 5d electrons, and in an octahedron spin–orbit coupling usually leaves such an ion with no moment (J = 0). So the real crystal may well have no moments on Ir, and no order of them. In our tests K₂OsBr₆ and Ba₂YIrO₆ kept their moments even with the coupling, though both are really non-magnetic (Warzanowski et al., doi:10.1103/PhysRevB.108.125120, 2023; and Hammerath et al., arXiv:1707.06027, 2017)."]}, "run_times": {"this_property": ["HSE06 single point with band energies (18 atoms, 32 k-points, bands at 2 k-points, spin-polarised): 1.7 min on 16 vCPUs (Intel Xeon).", "r²SCAN single point with independent-particle optics (18 atoms, 147 k-points, 150 bands, k·p interpolation between the k-points, spin-polarised): 85 s on 16 vCPUs (Intel Xeon).", "r²SCAN single point with independent-particle optics (18 atoms, 147 k-points, 1 k-point for the optics, 35 empty bands, spin-polarised): 30 s on 16 vCPUs (Intel Xeon).", "Together these used 57 vCPU-minutes."]}}